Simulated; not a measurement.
{"formula": "Cs3IrBr7", "space_group": "P4/mbm", "property": "Bader charges", "method": {"name": "r²SCAN+rVV10, with Bader's analysis of the density", "program": "our DFT code", "known_error": "In our tests on over 100 crystals, our DFT code's and VASP's mean charges of an element differed by 0.01 e in the median, and by about 0.3 e at most, in perchlorates, where our DFT code's match a calculation with all the electrons."}, "notes": ["Sites are numbered by element in the order of the structure's list, and are given only where an element's atoms differ by 0.05 e or more.", "A Bader charge is not an oxidation state: in a salt it's usually smaller, and in an alloy it also counts how the atoms share the space.", "Our own script averages the atoms' charges, and gives any maximum of the density on a bond between two like atoms of a non-metal or metalloid to those atoms.", "The values leave out spin–orbit coupling.", "The remaining notes are on the crystal's structure and ground state.", "Without a U, the gap in r²SCAN+rVV10 of a compound with moments on an open d shell can be several times too narrow.", "The magnetic orders were compared without spin–orbit coupling, which is strong on Ir, and can change which is lowest.", "r²SCAN+rVV10 can choose the wrong magnetic order, or give one to a crystal that really has none."], "caution": "The crystal's structure or ground state is in some doubt; see the notes after the results.", "values": {"mean_charges_e": {"Cs": 0.85, "Ir": 0.86, "Br": -0.49}, "charges_of_unlike_sites_e": {"Br1": -0.84, "Br2": -0.46, "Br3": -0.41}, "mean_basin_volumes_Å3": {"Cs": 39.1, "Ir": 15.7, "Br": 37.5}}, "structure": {"cell": {"a": 10.367, "c": 7.361}, "sites": [["Cs", "2a", 0, 0, 0], ["Cs", "4h", 0.1776, 0.6776, 0.5], ["Ir", "2d", 0, 0.5, 0], ["Br", "2b", 0, 0, 0.5], ["Br", "4g", 0.1708, 0.6708, 0], ["Br", "8k", 0.3813, 0.8813, 0.2364]], "relaxed_in": "r²SCAN+rVV10", "starting_structure": "a calculated one from the Alexandria database"}, "ground_state": {"method": "r²SCAN+rVV10", "program": "our DFT code", "energy_above_hull_meV_per_atom": 45, "magnetic_order": "antiferromagnetic"}, "notes_on_the_results": {"notes": ["The remaining notes are on the crystal's structure and ground state.", "The ground state's band edges weren't searched for again with spin–orbit coupling, so its gap with that may be too wide.", "Spin–orbit coupling takes the ground state's largest spin moment from 0.53 to 0.28 μB."]}, "run_times": {"this_property": ["Our DFT code, r²SCAN+rVV10 single point with Bader charges (44 atoms, 64 k-points, spin-polarised): 4.0 min on 16 vCPUs (Intel Xeon)."]}}